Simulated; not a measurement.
{"formula": "Cr2AlC", "space_group": "P6_3/mmc", "property": "sound speeds, the Debye temperature, and rough estimates of the thermal conductivity", "method": {"name": "Christoffel's equation for sound, starting from the crystal as relaxed in PBE+D3", "program": "dft", "run_in": "PBE+D3", "by_quantity": ["Debye temperature, longitudinal speed of sound, transverse speed of sound: PBE+D3, from the elastic constants"], "in_general": "The elastic constants, from strained cells in the ground state's own method, give the speeds and the Debye temperature. Cahill's model gives the conductivity of a glass, and Slack's formula a rough one for the crystal, with no scattering calculated and the anharmonicity guessed from Poisson's ratio. In our test on 51 measured crystals, with r²SCAN's elastic constants, Slack's was typically off by a factor of 2.6, either way. The ground state's own program gives the stresses. Our own scripts fit the elastic constants to them, and apply the published formulas."}, "structure": {"cell": {"a": 2.816, "c": 12.598}, "sites": [["Cr", "4f", "1/3", "2/3", 0.5854], ["Al", "2c", "1/3", "2/3", 0.25], ["C", "2a", 0, 0, 0]], "relaxed_in": "PBE+D3", "starting_structure": "a calculated one from the Materials Project"}, "values": {"longitudinal_sound_speed_of_a_polycrystal_in_km/s": 8.34, "shear_sound_speed_of_a_polycrystal_in_km/s": 5.11, "Debye_mean_of_the_sound_speeds_in_km/s": 5.64, "highest_sound_speed_in_any_direction_in_km/s": 8.42, "lowest_sound_speed_in_any_direction_in_km/s": 4.93, "acoustic_impedance_of_a_polycrystal_in_MRayl": 45.8, "Debye_temperature_from_the_elastic_constants_in_K": 759, "least_lattice_thermal_conductivity_at_300_K_by_Cahill's_model_in_W/(m_K)": 1.52, "lattice_thermal_conductivity_at_300_K_by_Slack's_formula_in_W/(m_K)": null}, "notes_on_the_results": {"notes": ["Sound, from the elastic constants by the DFT code's PBE+D3: in a polycrystal 8.34 km/s lengthwise and 5.11 in shear, from a bulk modulus of 191 GPa, a shear modulus of 143 GPa and a density of 5.49 g/cm³. Its acoustic impedance is 45.8 MRayl.", "The three waves' speeds in km/s are 8.25, 5.22 and 5.15 along a; 8.32, 5.15 and 5.15 along c. Over all directions they range from 4.93 to 8.42.", "Debye temperature: 759 K, from a mean speed of 5.64 km/s, which is over the single crystal's directions and weights the slowest waves most.", "Cahill's model gives 1.52 W/(m K) at 300 K for the conductivity that its lattice would have as a glass, which is roughly the least that it could have.", "In PBE+D3 it is a metal, whose electrons carry and scatter heat, so Slack's estimate is left out."]}, "run_times": {"this_calculation": ["PBE+D3 relaxation in a fixed cell for the elastic constants, 7 runs (16 atoms, 2,016 k-points, spin-polarised): from 61 s (3 steps) to 5.2 min (4 steps) on 16 vCPUs, summing to 19 min."]}}